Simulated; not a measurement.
{"formula": "Ac3ScP2N6", "space_group": "P-3m1", "property": "relaxed structure and formation energy", "method": {"name": "r²SCAN", "program": "dft", "known_error": "On compounds other than oxides and halides in our tests, it missed measured formation enthalpies by 0.06 eV per atom and volumes by 1.6% on average. Its competing phases and elements may have used any of our builds."}, "notes": ["A learned potential took the relaxation's first steps, and DFT finished it. No distortion of lower symmetry was looked for, except any that an order of spins or orbitals brings, so the crystal may be unstable against one.", "The values with spin–orbit coupling rest on a further run, with no atom moved. All the others leave it out.", "In our tests the cohesive energies of 22 transition metals missed by 0.4 eV per atom on average, and a compound carries its elements' errors in proportion.", "A label such as Ac1 counts that element's sites, in the structure's order.", "Our list of phases has no other structure of this formula, so none was compared.", "Actinium has no stable isotope, so this crystal is radioactive.", "The gap in r²SCAN is typically 20 to 30% too narrow, by our tests."], "values": {"formation_energy_eV_per_atom": -1.474, "energy_above_hull_meV_per_atom": 0, "cohesive_energy_eV_per_atom": 5.65, "band_gap_eV": 1.36, "gap_is_direct": false, "least_direct_gap_eV": 1.53, "density_g_per_cm3": 7.67, "volume_Å3_per_atom": 15.74, "magnetic_order": "none", "formation_energy_with_spin_orbit_eV_per_atom": -1.471, "band_gap_with_spin_orbit_eV": 1.36, "least_direct_gap_with_spin_orbit_eV": 1.52, "dimensions_of_bonding": 3, "is_polar": false, "nearest_neighbours_Å": {"P–N": 1.68, "Sc–N": 2.2, "Ac–N": 2.68}, "neighbours": {"Sc": "6 N at 2.20 Å [ScN₆ octahedron]", "Ac1": "6 N at 2.68 Å", "Ac2": "9 N (3 at 2.84 and 6 at 2.86 Å), 5 P (1 at 3.08, 3 at 3.43 and 1 at 3.64 Å) and 3 Sc at 3.45 Å", "P": "3 N at 1.68 Å and 8 Ac at 3.08 to 3.64 Å", "N": "1 P at 1.68 Å, 1 Sc at 2.20 Å (P–N–Sc 167°) and 4 Ac (1 at 2.68, 1 at 2.84 and 2 at 2.86 Å)"}, "shortest_distances_of_other_pairs_Å": {"Sc–Ac": 3.36, "Ac–Ac": 3.91}, "lowest_mixture_of_other_formulas": [{"formula": "Ac3PN5", "space_group": "I4/mcm", "share_of_atoms": 0.474, "formation_energy_eV_per_atom": -1.304, "structure_is_from": "Alexandria"}, {"formula": "Ac2P3N7", "space_group": "C2/c", "share_of_atoms": 0.263, "formation_energy_eV_per_atom": -1.235, "structure_is_by_analogy": true}, {"formula": "ScN", "space_group": "Fm-3m", "share_of_atoms": 0.167, "formation_energy_eV_per_atom": -2.18, "structure_is_from": "the Materials Project"}, {"formula": "AcP", "space_group": "Fm-3m", "share_of_atoms": 0.097, "formation_energy_eV_per_atom": -1.75, "structure_is_by_analogy": true}], "energy_above_that_mixture_meV_per_atom": 0}, "structure": {"cell": {"a": 5.697, "c": 6.718}, "sites": [["Sc", "1a", 0, 0, 0], ["Ac", "1b", 0, 0, 0.5], ["Ac", "2d", "1/3", "2/3", 0.1568], ["P", "2d", "1/3", "2/3", 0.699], ["N", "6i", 0.1776, 0.8224, 0.8015]], "relaxed_in": "r²SCAN", "before_relaxation": {"source": "a calculated one from the Alexandria database", "space_group": "P-3m1", "cell": {"a": 5.72, "c": 6.72}, "sites": [["Sc", "1a", 0, 0, 0], ["Ac", "1b", 0, 0, 0.5], ["Ac", "2d", "1/3", "2/3", 0.1555], ["P", "2d", "1/3", "2/3", 0.6969], ["N", "6i", 0.1775, 0.8225, 0.8006]]}}, "notes_on_the_results": {"notes": ["The hull is built from a list of measured and predicted phases of these elements, in the same method. Most of those were relaxed by a learned potential and then loosely by DFT, which in a few left the potential's cell as it was. Where a further search of such a phase's structure and magnetic order ended lower and lowers the hull, that result counts.", "Through its 6 N, Sc shares faces with 8 Ac, and corners with 6 P. Through its 6 N, Ac1 shares faces with 2 Sc, edges with 6 Ac, and corners with 6 Ac (Ac–N–Ac 172°) and 6 P. Through its 9 N, Ac2 shares faces with 3 Sc, 3 Ac and 1 P, edges with 3 Ac and 3 P, and corners with 9 Ac. Through its 3 N, P shares a face with 1 Ac, edges with 3 Ac, and corners with 3 Sc and 3 Ac.", "The formation energy is relative to hcp Sc (ferromagnetic in r²SCAN, unlike the real metal; the moments lower that metal by about 40 meV per Sc atom), fcc Ac, black P (measured enthalpies usually start from red P or else from white P, which lies higher) and N₂ molecules.", "No moments survive from a start with parallel spins.", "The band gap is indirect, from a point near k = (0, 0, 0.41) to K. The least direct gap lies at a point near k = (0, 0.03, 0.44). Here k is in the reciprocal axes of the conventional cell."]}, "run_times": {"relaxation_and_ground_state": ["The learned potential PET-MAD, first guess at the structure, which DFT may not use (12 atoms): 29 s on 4 vCPUs (AMD EPYC).", "r²SCAN single point, 3 runs (12 atoms): from 7 s (36 k-points) to 32 s (4×4×4 k-mesh, spin-polarised) on 4 vCPUs (Intel Xeon), summing to 64 s.", "r²SCAN relaxation (12 atoms, 4×4×4 k-mesh, 8 steps): 83 s on 4 vCPUs (Intel Xeon).", "r²SCAN single point with band energies, 4 runs (12 atoms, 4×4×4 k-mesh): from 11 s (bands at 6 k-points) to 19 s (bands at 39 k-points) on 4 vCPUs (Intel Xeon), summing to 57 s.", "r²SCAN+SOC single point with band energies (12 atoms, 36 k-points, bands at 12 k-points): 20 s on 16 vCPUs (Intel Xeon).", "Together these used 21 vCPU-minutes."]}}